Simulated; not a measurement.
{"formula": "Rh2AuSn", "space_group": "Fm-3m", "property": "plasma frequency and Fermi velocity", "method": {"name": "r²SCAN", "program": "The DFT code and BoltzTraP2 26.3.1", "known_error": "In our tests on 28 metals, its plasma frequencies missed the measured ones by 13% in the median and were mostly too high, most of all in the magnets Fe and FeSn, at 1.7 and 2.6 times the measured."}, "notes": ["BoltzTraP2 interpolated the bands from 120 irreducible k-points. The sums over the Fermi surface are at 300 K, without spin–orbit coupling. The plasma frequency is Drude's, unscreened. All electrons are taken to have one mean free path λ, which isn't calculated. Correlations that make electrons heavier are left out."], "structure": {"cell": {"a": 6.357}, "sites": [["Rh", "8c", 0.25, 0.25, 0.25], ["Au", "4a", 0, 0, 0], ["Sn", "4b", 0.5, 0.5, 0.5]], "relaxed_in": "r²SCAN", "starting_structure": "a calculated one from the Alexandria database"}, "values": {"plasma_frequency_eV": 4.83, "rms_fermi_velocity_1e5_m_per_s": 6.95, "resistivity_times_mean_free_path_1e-16_ohm_m2": 17.4}, "ground_state": {"method": "r²SCAN", "program": "dft", "energy_above_hull_meV_per_atom": 38, "magnetic_order": "none"}, "notes_on_the_results": {"notes": ["On their own k-mesh, these sums have 0.30 states per eV and atom at the Fermi level."]}, "run_times": {"this_property": ["r²SCAN single point with band energies, 3 runs (4 atoms, 9×9×9 k-mesh): from 6 s (bands at 56 k-points) to 10 s (bands at 320 k-points) on 4 vCPUs (AMD EPYC), summing to 24 s.", "BoltzTraP2, band interpolation and Boltzmann transport, 2 runs (4 atoms, 4 bands): 9 s (120 irreducible k-points) and 10 s (56 irreducible k-points) on 4 vCPUs (AMD EPYC).", "Together these used 2.9 vCPU-minutes."]}}